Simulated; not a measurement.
{"formula": "CrSnSeF2", "space_group": "P4/mmm", "property": "Mössbauer parameters", "of": {"nucleus": "119Sn"}, "method": {"name": "r²SCAN", "program": "dft", "known_error": "In our tests its isomer shifts missed 27 measured ones by 0.12 mm/s on average, and its splittings were typically a quarter off, and too large for tin(II)."}, "notes": ["The parameters are for atoms at rest. Velocities are for the γ ray of 23.87 keV. The splitting has the sign of eQVzz, for the excited level's tabulated quadrupole moment Q of −132 mb (Stone, IAEA, INDC(NDS)-0833, 2021).", "The hyperfine field rests on the calculated magnetic order, leaves out its orbital and dipolar parts, and isn't given as a value. At Sb in Pd₂MnSb it was 15% too large (Phys. Rev. C 13, OSTI 7362589).", "The isomer shift is against CaSnO₃ or SnO₂, from the density at the nucleus by a straight line that is fitted to the measured shifts of 27 sites. How well it ranks similar crystals hasn't been tested.", "Spin–orbit coupling is left out, which can move the gradients at and beside Sn. In our tests it moved some heavy elements' by next to nothing, and Bi's in Bi₂Se₃ by over half.", "The gradients are those of the magnetic state, whose order, uneven filling of the orbitals or slight distortion can give a site a gradient or an asymmetry that the structure's symmetry forbids.", "The remaining notes are on the crystal's structure and ground state.", "Without a U, r²SCAN can turn an insulating oxide or halide with moments into a metal.", "r²SCAN can give a metal moments that are too large, or that the real one lacks, and can choose the wrong order."], "caution": "The crystal's structure or ground state is in some doubt; see the notes after the results.", "values": {"sites": {"Sn": {"isomer_shift_mm_per_s": 3.81, "quadrupole_splitting_mm_per_s": -1.8, "Vzz_1e21_V_per_m2": 21.7, "asymmetry": 0, "Vzz_axis": "along c", "contact_hyperfine_field_T": null}}}, "structure": {"cell": {"a": 4.074, "c": 5.457}, "sites": [["Cr", "1a", 0, 0, 0], ["Sn", "1d", 0.5, 0.5, 0.5], ["Se", "1b", 0, 0, 0.5], ["F", "2f", 0, 0.5, 0]], "relaxed_in": "r²SCAN", "starting_structure": "a calculated one from the Alexandria database"}, "ground_state": {"method": "r²SCAN", "program": "dft", "energy_above_hull_meV_per_atom": 237, "magnetic_order": "ferromagnetic"}, "notes_on_the_results": {"notes": ["At Sn the calculation gives a contact hyperfine field of −10.6 T, counted as positive along the crystal's net spin moment.", "By Löwdin's projections, Sn's valence shell holds 1.90 s and 1.59 p electrons, of which the p orbital along the axis of Vzz holds 0.37 electrons, and the two across it 0.61 each on average. These counts move charge from anions to cations, so they compare only between sites with like neighbours, and to about 0.03 electron. In our tests such counts followed large changes of a gradient, but not always those of about 10%. In a few test crystals an s electron was worth about +3.6 mm/s of shift, and a p electron −0.4.", "The remaining notes are on the crystal's structure and ground state.", "The Cr ions lie on a symmetry axis and, by a rough count from the net moment, may have their d level partly filled, and no run started from a Jahn–Teller distortion that alternates from ion to ion. So r²SCAN could have missed a gap that needs such a distortion, or an order of the orbitals or charges."]}, "run_times": {"this_property": ["r²SCAN single point with electric field gradients (5 atoms, 4,312 k-points, spin-polarised): 34 s on 16 vCPUs (AMD EPYC).", "r²SCAN single point with electric field gradients (5 atoms, 1,936 k-points, spin-polarised): 58 s on 4 vCPUs (AMD EPYC).", "r²SCAN single point (5 atoms, 1,280 k-points, spin-polarised): 48 s on 4 vCPUs (AMD EPYC).", "Together these used 16 vCPU-minutes."]}}